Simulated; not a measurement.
{"formula": "C", "space_group": "R-3m", "property": "surface energy and work function", "of": {"face": "(0 0 0 1)", "termination": "C, with C at 3.53 Å beneath it as cut"}, "method": {"name": "r²SCAN+rVV10 on a slab", "program": "dft", "known_error": "In our r²SCAN tests, work functions were 0.2 eV too low on average and up to 0.7 (37 faces of 16 crystals), and five elements' mean surface energies within 21% of measurement; compounds' are untested."}, "notes": ["The surface stress is rough: in our test on one face of a metal, it went from 0.8 to 1.9 N/m with the mesh and the thickness.", "Layers, chains or molecules can stay where the learned potential left them, with forces under the limit, so the outer atoms' moves are unsure.", "The cut breaks no bond between nearest neighbours.", "The slab is bare and stoichiometric. A learned potential (PET-OMat) chose its cut and starting positions, from which r²SCAN+rVV10 relaxed it. A reconstruction may have been missed, and no other thickness was tried."], "caution": "Some of these results are doubtful; see the notes after them.", "structure": {"cell": {"a": 2.455, "c": 20.623}, "sites": [["C", "6c", 0, 0, 0.0811], ["C", "6c", 0, 0, 0.2523]], "relaxed_in": "r²SCAN+rVV10", "starting_structure": "a calculated one from the Materials Project", "slab": {"atoms": 8, "thickness_A": 13.7, "surface_cell": {"a": 2.46, "b": 2.46, "gamma": 120.0}}}, "values": {"surface_energy_J_per_m2": 0.2, "cleavage_energy_meV_per_A2": 25.4, "work_function_eV": null, "tensile_surface_stress_averaged_over_directions_N_per_m": 0.0, "outer_atoms_move_out_from_slab_middle_A": {"C": 0.01}}, "measured": ["Measured on C (graphite, P63/mmc): surface energy 0.11 J/m² ((0001) face, basal plane, approximate)."], "ground_state": {"method": "r²SCAN+rVV10", "program": "dft", "energy_above_hull_meV_per_atom": 6, "magnetic_order": "none"}, "notes_on_the_results": {"notes": ["The crystal has next to no gap, but the slab has one of 0.23 eV, and its Fermi level is taken at the middle of that. So its levels are unreliable, and aren't given as values.", "Another cut of this face gives 0.17 J/m².", "The remaining notes are on the crystal's structure and ground state.", "The crystal's relaxation moved far from the starting structure.", "Another structure of this formula, a measured one (COD 1200018) in space group R-3m too but with its atoms arranged differently, lies 6 meV per atom below the crystal.", "The ground state's bands, in r²SCAN+rVV10, touch or overlap only slightly, and that functional can close a real gap."]}, "run_times": {"this_property": ["The learned potential PET-OMat, screening and relaxations of candidate slabs (at most 128 atoms, 12 faces): 3.3 min on 16 vCPUs (Intel Xeon).", "r²SCAN+rVV10 relaxation in a fixed cell, 2 runs (8 atoms, 225 k-points, cell with vacuum): 12 s (2 steps) and 16 s (3 steps) on 4 vCPUs (Intel Xeon).", "r²SCAN+rVV10 single point, 3 runs: from 8 s (8 atoms, 484 k-points, cell with vacuum) to 18 s (4 atoms, 4,840 k-points) on 4 vCPUs (Intel Xeon), summing to 34 s.", "r²SCAN+rVV10 single point with band energies, 2 runs (8 atoms, 484 k-points, bands at 32 k-points, cell with vacuum): 5 to 10 s each on 4 vCPUs.", "Together these used 58 vCPU-minutes.", "These runs were for 2 cuts of its faces together."]}}